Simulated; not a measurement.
{"material": "amorphous B₅₈Si₂₃N₁₉ at 2.611 g/cm³", "family": "covalent amorphous films", "design": {"base": "B", "second": "N", "second_percent": 19, "third": "Si", "third_percent": 23, "fourth": null, "fourth_percent": 0, "packing": 98}, "nominal_atomic_percent": {"B": 58.0, "N": 19.0, "Si": 23.0}, "method": "One cell of this glass, which learned potentials quenched from the melt and DFT then relaxed. One cell's values scatter about the glass's. Springs hindered gas molecules from forming while it was hot, and where there is Si they also hinder any O from bonding to C or H. The density is an input. So fast a quench leaves far more dangling bonds than a real film has, and the composition may really crystallise or unmix. VASP then calculated the cells in r²SCAN+rVV10 at one k-point, without spin. A cell counts as relaxed if no force is over 0.15 eV/Å. A learned potential proposes how the ions follow a strain or a field, and directions in which it slides are pinned. That can leave one cell's modulus a fifth too high. The moduli are Voigt's averages, an upper bound. Neighbours are counted within 0.4 Å of the sum of their covalent radii but not across four-membered rings, and their means are over the atoms other than hydrogen. The mean bond length averages each kind of bond's median, and leaves out bonds to hydrogen. The formation energy is from the elements' crystals and molecules, whose runs had their own cutoff and k-meshes, with no correction. The electrons' responses are plain r²SCAN's. The spectrum is of independent electrons on a finer mesh, with the empty bands raised by HSE06's shift. The index is at 633 nm, from ε∞ in a finite field, with that spectrum's dispersion. A defect's absorption can pull a cell's index below √ε∞.", "check_against_measurements": {"summary": "Against measurements on deposited films, at their measured densities, this method's mean error, and its root-mean-square error in a change, were: Young's modulus 15% high and 31% (9 cases, and 4 with no value); index 31% high and 76% (10 cases, and 7 with no value); dielectric constant κ 4% low and 23% (13 cases, and 1 with no value). Over amorphous materials of all sorts, they were 1% high and 2% for 50 bond lengths, and 1% high and 13% for 53 coordination numbers. The index did no better than predicting no change. No formation energy or thermal conductivity was compared.", "properties": {"Young's modulus": {"bar": "missed, with an error in a change of 31%, against a bar of 22% and 143% for predicting no change", "least_change_taken_as_resolved": "37%"}, "dielectric constant κ": {"bar": "missed, with an error in a change of 23%, against a bar of 15% and 40% for predicting no change", "least_change_taken_as_resolved": "27%"}, "mean bond length": {"bar": "missed, with an error in a change of 2.7% among films, against a bar of 2% and 22% for predicting no change", "least_change_taken_as_resolved": "4%"}, "mean coordination number": {"bar": "missed, with an error in a change of 13% (15% among films), against a bar of 10% and 69% for predicting no change", "least_change_taken_as_resolved": "17%"}}, "failed": {"refractive index": "an error in a change of 76%, against a bar of 3.5% and 18% for predicting no change"}}, "atoms_in_the_cell": {"B": 59, "N": 19, "Si": 23}, "density_g_per_cm3": 2.611, "youngs_modulus_gpa": 252.636, "mean_coordination": 4.594, "mean_bond_length_angstrom": 1.835, "formation_energy_ev_per_atom": -0.066, "pressure_gpa": -3.951, "bulk_modulus_gpa": 146.148, "shear_modulus_gpa": 104.232, "hse06_gap_between_levels_at_gamma_ev": 0.369, "failures": ["It gave no response to a field. Its gap in r²SCAN is under 0.25 eV, which is too narrow for a finite field."], "structure_from_the_learned_potential": {"cubic_cell_side_angstrom": 9.952, "positions_angstrom": {"B": [[0.06, 0.542, 2.165], [7.623, 9.947, 8.504], [5.134, 1.816, 2.129], [8.146, 1.976, 7.014], [3.02, 9.559, 7.014], [9.048, 0.629, 7.857], [4.596, 0.305, 6.296], [0.66, 8.316, 9.726], [1.63, 0.447, 6.065], [3.057, 3.743, 4.807], [8.392, 5.888, 2.553], [8.517, 4.613, 6.767], [3.358, 5.68, 0.866], [6.744, 5.754, 2.868], [3.232, 4.002, 8.798], [7.951, 0.271, 6.585], [9.461, 3.13, 6.849], [7.159, 9.832, 3.33], [8.036, 6.779, 4.034], [4.129, 5.119, 7.352], [7.812, 8.592, 4.347], [4.229, 0.607, 4.443], [9.401, 8.121, 4.171], [7.761, 5.907, 5.464], [0.361, 8.816, 2.829], [5.439, 0.42, 3.129], [2.055, 2.713, 9.018], [8.073, 2.713, 4.132], [0.642, 7.695, 1.445], [8.9, 8.836, 5.786], [5.092, 1.763, 5.394], [7.352, 6.14, 1.209], [1.503, 1.015, 1.208], [1.679, 0.116, 2.79], [3.531, 2.199, 4.02], [2.512, 5.184, 7.637], [8.167, 0.09, 1.871], [9.355, 8.792, 1.141], [2.837, 9.684, 1.405], [3.993, 0.874, 7.943], [4.581, 0.121, 1.47], [9.907, 9.932, 6.518], [4.877, 2.165, 7.08], [6.926, 4.461, 5.976], [7.715, 8.274, 0.818], [9.926, 6.154, 9.685], [3.082, 9.427, 5.263], [2.432, 0.714, 4.262], [9.752, 4.944, 3.04], [9.015, 6.806, 1.099], [2.272, 8.017, 0.708], [2.252, 1.141, 7.89], [7.091, 8.41, 9.104], [1.474, 4.303, 8.553], [3.47, 2.441, 8.036], [2.049, 8.359, 2.405], [8.211, 3.174, 5.71], [9.227, 2.205, 8.415], [0.847, 2.843, 7.763]], "N": [[8.872, 2.589, 9.86], [7.194, 4.524, 7.556], [0.111, 3.716, 2.321], [3.961, 4.324, 0.205], [0.531, 4.854, 9.607], [4.971, 6.101, 8.007], [3.279, 6.957, 0.211], [0.338, 7.24, 8.632], [1.781, 2.536, 0.628], [0.68, 5.393, 4.072], [7.532, 7.255, 8.277], [3.965, 2.582, 2.614], [5.488, 8.616, 8.775], [6.325, 2.781, 1.512], [2.746, 5.13, 2.064], [6.711, 1.046, 9.221], [6.636, 5.415, 0.176], [2.945, 8.2, 7.676], [9.036, 6.004, 6.438]], "Si": [[6.096, 9.106, 6.978], [5.789, 3.886, 0.156], [1.577, 0.004, 9.476], [6.622, 5.861, 8.454], [9.791, 2.264, 3.346], [4.146, 7.454, 8.701], [6.542, 2.744, 8.12], [3.042, 3.506, 1.544], [6.883, 3.747, 3.055], [1.734, 6.98, 7.305], [5.109, 0.267, 9.528], [6.966, 1.271, 4.855], [6.025, 8.695, 2.033], [5.247, 7.006, 3.415], [1.535, 2.463, 5.163], [4.847, 3.897, 5.83], [0.3, 6.638, 5.229], [7.634, 1.622, 0.677], [2.416, 5.354, 3.811], [0.171, 3.483, 0.659], [3.04, 7.651, 4.032], [8.942, 7.489, 7.394], [6.423, 7.426, 5.353]]}}, "structure_relaxed_by_dft": {"cubic_cell_side_angstrom": 9.952, "positions_angstrom": {"B": [[0.089, 0.625, 2.206], [7.573, 9.943, 8.41], [5.16, 1.798, 2.092], [8.243, 1.985, 7.064], [3.048, 9.564, 7.054], [9.111, 0.607, 7.942], [4.618, 0.262, 6.297], [0.766, 8.321, 9.685], [1.677, 0.417, 6.069], [3.138, 3.721, 4.77], [8.413, 5.919, 2.509], [8.534, 4.61, 6.846], [3.35, 5.648, 0.88], [6.77, 5.763, 2.895], [3.208, 3.988, 8.823], [8.082, 0.288, 6.575], [9.469, 3.163, 6.904], [7.149, 9.835, 3.288], [8.019, 6.791, 4.065], [4.157, 5.172, 7.348], [7.84, 8.614, 4.376], [4.259, 0.55, 4.433], [9.439, 8.143, 4.199], [7.774, 5.88, 5.469], [0.332, 8.855, 2.838], [5.43, 0.357, 3.114], [2.057, 2.717, 9.025], [8.103, 2.691, 4.159], [0.634, 7.73, 1.438], [8.948, 8.821, 5.825], [5.106, 1.724, 5.369], [7.34, 6.245, 1.199], [1.481, 0.966, 1.114], [1.663, 0.108, 2.769], [3.58, 2.148, 3.978], [2.534, 5.176, 7.672], [8.191, 0.055, 1.877], [9.313, 8.724, 1.133], [2.796, 9.716, 1.408], [3.962, 0.87, 7.943], [4.552, 0.103, 1.461], [0.016, 9.942, 6.531], [4.863, 2.176, 7.066], [6.888, 4.496, 6.03], [7.67, 8.239, 0.788], [9.914, 6.139, 9.709], [3.093, 9.401, 5.261], [2.463, 0.685, 4.232], [9.739, 4.961, 3.044], [8.999, 6.821, 1.083], [2.232, 7.956, 0.723], [2.189, 1.178, 7.809], [7.103, 8.44, 9.098], [1.5, 4.341, 8.612], [3.444, 2.458, 7.984], [2.034, 8.345, 2.401], [8.179, 3.193, 5.719], [9.287, 2.265, 8.477], [0.89, 2.893, 7.743]], "N": [[8.844, 2.629, 9.907], [7.186, 4.53, 7.592], [0.143, 3.728, 2.355], [3.99, 4.305, 0.205], [0.524, 4.847, 9.649], [4.969, 6.117, 8.046], [3.265, 6.926, 0.231], [0.354, 7.197, 8.635], [1.779, 2.521, 0.622], [0.676, 5.376, 4.095], [7.524, 7.266, 8.258], [3.992, 2.539, 2.558], [5.454, 8.614, 8.817], [6.342, 2.763, 1.523], [2.717, 5.092, 2.052], [6.698, 1.087, 9.181], [6.634, 5.431, 0.203], [2.954, 8.175, 7.664], [9.005, 5.989, 6.438]], "Si": [[6.138, 9.069, 7.04], [5.808, 3.893, 0.168], [0.904, 0.234, 9.147], [6.616, 5.879, 8.476], [9.854, 2.313, 3.411], [4.119, 7.464, 8.739], [6.528, 2.739, 8.105], [3.048, 3.476, 1.533], [6.967, 3.756, 3.048], [1.746, 6.967, 7.29], [5.071, 0.294, 9.507], [6.993, 1.249, 4.886], [5.981, 8.678, 1.995], [5.207, 6.998, 3.345], [1.649, 2.466, 5.125], [4.79, 3.871, 5.879], [0.297, 6.622, 5.231], [7.628, 1.597, 0.671], [2.415, 5.298, 3.806], [0.183, 3.472, 0.7], [3.021, 7.62, 4.015], [8.973, 7.467, 7.428], [6.391, 7.466, 5.287]]}}, "run_times": ["melt and quenches on learned NEPs in LAMMPS, and an anneal on PET-MAD-S 1.6, 6 runs (99 to 101 atoms): 6,782 to 7,011 s each on 4 vCPUs (AMD EPYC).", "r²SCAN+rVV10 relaxation in VASP, 6 runs (99 to 101 atoms): 375 to 778 s each on 16 vCPUs (AMD EPYC, Intel Xeon).", "r²SCAN response to a field in VASP, 3 runs (99 to 101 atoms): 502 to 1,038 s each on 16 vCPUs (Intel Xeon).", "r²SCAN+rVV10 force constants in VASP, 3 runs (99 to 101 atoms): 536 to 724 s each on 16 vCPUs (AMD EPYC).", "r²SCAN+rVV10 elastic constants in VASP, 6 runs (99 to 101 atoms): 494 to 1,042 s each on 16 vCPUs (AMD EPYC, Intel Xeon).", "HSE06 levels in VASP, 4 runs (99 to 101 atoms): 43 to 91 s each on 16 vCPUs (AMD EPYC, Intel Xeon).", "r²SCAN optical spectrum in VASP, 4 runs (99 to 101 atoms): 199 to 335 s each on 16 vCPUs (AMD EPYC).", "r²SCAN response to a field in VASP, with no result: 61 s on 16 vCPUs (AMD EPYC)."]}